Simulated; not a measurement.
{"formula": "WO3", "space_group": "P-42_1m", "property": "point defect", "of": {"defect": "interstitial Li"}, "method": {"name": "HSE06 supercell at one k-point, with the atoms held where r²SCAN left them after a search in PBEsol, and corrected for its size", "program": "VASP 6.6.1, with our DFT code for the band gap and the permittivities, and pydefect 0.10.1 for the correction", "known_error": "This sort of defect wasn't checked systematically, but donors' levels deeper than 0.1 eV were 0.3 eV from measured ones on average, and anion vacancies' 0.5 eV."}, "notes": ["Charges from +1 to −1 were calculated, in a supercell of 64 atoms whose images lie 10.7 Å apart. There, at one mean-value k-point, away from Γ, VASP relaxed seven defect structures with PBEsol, and then, with r²SCAN, the best at each charge that the defect held. A relaxation stops, often at its first step in the second functional, once it is predicted to gain under 4 meV more in the first or 8 meV in the second, and that gain is counted. One that runs out of steps may have up to 50 meV left. The size correction (after Kumagai and Oba) uses a static permittivity of 11 to 32 by axis.", "Only its likeliest places were calculated, so a lower one may have been missed. Only the nearest neighbours are listed, so longer bonds may be left out.", "A shallow level's depth isn't the hybrid's own, since the model takes its mass and permittivity from the study in r²SCAN. In such a compound of W, HSE06's gap may be too wide as well as too narrow, and the levels' depths err with it.", "The remaining notes are on the crystal's structure and ground state.", "The gap in r²SCAN is typically 20 to 30% too narrow, by our tests."], "caution": "Some of these results are doubtful; see the notes after them.", "values": {"host_band_gap_eV": 2.48, "stable_charges": [1, 0], "transition_levels": [{"charges": "+1/0", "above_valence_band_eV": 2.47, "below_conduction_band_eV": 0.01, "kind": "shallow donor"}]}, "structure": {"cell": {"a": 7.563, "c": 3.901}, "sites": [["W", "4e", 0.2309, 0.7309, 0.0599], ["O", "4e", 0.2437, 0.7437, 0.5093], ["O", "8f", 0.0057, 0.2509, 0.005]], "relaxed_in": "r²SCAN", "starting_structure": "a calculated one from the Materials Project"}, "ground_state": {"method": "r²SCAN", "program": "our DFT code", "energy_above_hull_meV_per_atom": 0, "magnetic_order": "none"}, "notes_on_the_results": {"notes": ["The perfect crystal gains by a distortion that a defect or a carrier set off in another calculation, so it is probably unstable at 0 K, and these numbers are for the undistorted form.", "VASP then ran HSE06 on two of the defect's structures and on the perfect cell, with the atoms held. Those are the states that were stable in r²SCAN or might become so, and the hybrid hasn't tested any other charge. The valence-band top is the perfect cell's highest level, moved by r²SCAN's step from its k-point to the true top, and the gap of 2.5 eV is HSE06's by our DFT code. These values leave out spin–orbit coupling, which narrows the ground state's gap by 0.07 eV.", "As the Fermi level rises through the gap, the defect's charge goes from +1 to 0. (+1/0) is shallow: no deeper state of its electron was found, and a hydrogen-like model with a calculated band mass of 0.38 free-electron masses binds it by roughly 0.011 eV. No negative state was found to be stable in the gap.", "Counting from the valence-band top, the study from r²SCAN's energies, in the same gap, has (+1/0) shallow, about 0.011 eV from the conduction-band bottom by a hydrogen-like model.", "At a charge of +1, it has 4 O at 2.09 to 2.44 Å.", "Another form of this crystal is 4 meV per atom lower, so this one may be unstable to a distortion that this supercell can't hold."]}, "run_times": {"this_property": ["Our DFT code, r²SCAN single point (16 atoms, 54 k-points): 10 s on 4 vCPUs (AMD EPYC).", "Our DFT code, HSE06 single point with band energies (16 atoms, 54 k-points, bands at 1 k-point): 31 s on 16 vCPUs (AMD EPYC).", "Our DFT code, r²SCAN single point with band energies (16 atoms, 108 k-points, bands at 4 k-points): 14 s on 4 vCPUs (AMD EPYC).", "Our DFT code, r²SCAN DFPT Γ-point phonons, permittivity and Born charges with their ground state (16 atoms, 72 k-points, further k-points of its own for the field's response): 56 s on 16 vCPUs (AMD EPYC).", "pydefect, finite-size charge corrections, 10 runs: 1 to 4 s each on 4 vCPUs (AMD EPYC), summing to 22 s.", "Its runs, timed or not, include those on the perfect crystal, and the semilocal search for the defect's structures."]}}